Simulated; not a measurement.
{"material": "amorphous Al₂O₃ on SiGe", "family": "amorphous oxides melted in DFT on cubic channels", "design": {"channel": "SiGe", "host": "Al", "guest": null, "share": 0.3, "nitrogen": 0}, "what": "one periodic stack of amorphous Al₂O₃ and SiGe(001), with two interfaces", "formula": "Al58Ge44O103Si44", "method": "A stack is periodic, with two abrupt interfaces on SiGe(001), and has no native oxide, interlayer, hydrogen or fixed charge. The insulator has just enough extra anions to take the electrons of the faces' cut bonds. The channel is an unstrained, ordered cell of eight atoms, and not a random alloy. The insulator was first melted and quenched between the faces by the learned potential PET-MAD. It was melted again by Langevin dynamics in r²SCAN (420 eV, Γ point, steps of 3 fs, every mass set to 25 u), for 3.6 ps at 4500 K, and cooled over 8.1 ps. The channel was held as the potential had left it, and its outer three planes were freed below 1100 K. Then r²SCAN relaxed it for up to about eight steps at one k-point, with the channel's inner planes held, and lined up the two sides by the potentials at their atoms. The insulator's edges are medians over 6 cells of the glass alone, which PET-MAD quenched and r²SCAN relaxed. They are from PBE0 with 1/ε∞ of exact exchange, in one snapshot of PET-MAD's zero-point and 300 K vibrations. The channel's edges are HSE06's at r²SCAN's lattice, with the valence edge raised as spin–orbit coupling raises r²SCAN's. The code is our DFT code, but for the channel's lattice and spin–orbit shift and the glass's ε∞, which are VASP's.", "check_against_measurements": {"summary": "This method failed its check, on eight pairs whose measured values were already known, all by internal photoemission in one group. The insulator's conduction edge over the channel's valence edge was 0.46 eV off about its mean miss (root mean square), where 0.35 was asked. The same stacks gave about 0.6 without the DFT melt, and one value for every pair would give 0.22. The edge lay 0.4 eV too low on silicon, on average, with ZrO₂'s 0.9 eV too low, and 0.4 eV too high on Ge and GaAs. Barriers for holes weren't scored. The channel's gap, which the barrier for electrons subtracts, is unchecked, as are the density, the permittivity and the bonds.", "properties": {}}, "caveats": ["The channel's faces keep much of the shape that the potential gave them. In trials, about three quarters of silicon's bonds to the insulator outlasted the DFT melt, and a third of Ge's and GaAs's. A silica-rich glass may melt only in part, as half or more of a silica layer's bonds outlasted it too.", "A stack has a gap if r²SCAN gives it over 0.3 eV at its one k-point. The others are averaged in, and the mean is unsound if they are the majority.", "By our own rule, a cell is partly crystallised if its cations' strongest Bragg peak is over half a perfect crystal's. Glassy ones have 0.15 to 0.4 of it, and some lie between.", "The hybrid's gaps of these glasses can miss those of real films by about 2 eV either way. Silica's is 9.9 eV against a measured 8.9 (Afanas'ev and Stesmans, 2000)."], "this_stack": {"electron_barrier_ev": 1.608, "hole_barrier_ev": 4.761, "r2scan_gap_at_one_k_point_ev": 0.598}, "mean_of_all_stacks": {"electron_barrier_ev": 2.037, "hole_barrier_ev": 4.332, "percent_with_a_gap": 50.0}, "partly_crystallised": false, "strongest_bragg_peak_of_the_cations": 0.231, "mean_atom_of_the_channel_faces": {"bonds_to_insulator_anions": 2.062, "bonds_to_insulator_cations": 0.0, "bonds_along_the_face": 0.0, "share_with_under_four_bonds": 0.0}, "largest_force_left_ev_angstrom": 0.122, "without_the_dft_melt": {"electron_barrier_ev": 2.757, "hole_barrier_ev": 3.613}, "share_of_face_bonds_that_outlasted_the_dft_melt": 0.59, "share_of_insulator_bonds_that_outlasted_it": 0.11, "oxygen_oxygen_bonds": 0, "structure_from_learned_potential": {"lattice_angstrom": [[11.106, 0.0, 0.0], [0.0, 11.106, 0.0], [0.0, 0.0, 30.635]], "sites_fractional": [["Si", 0.0304, 0.0222, 0.4566], ["Ge", 0.2369, 0.2341, 0.4527], ["Si", 0.9871, 0.4838, 0.4557], ["Ge", 0.2776, 0.7686, 0.454], ["Si", 0.4809, 0.9894, 0.4619], ["Ge", 0.7737, 0.2837, 0.4527], ["Si", 0.5305, 0.5154, 0.4485], ["Ge", 0.7263, 0.729, 0.4479], ["Si", 0.1174, 0.3754, 0.4089], ["Ge", 0.3886, 0.1265, 0.4106], ["Si", 0.1244, 0.8763, 0.4114], ["Ge", 0.3874, 0.6271, 0.4074], ["Si", 0.6343, 0.3832, 0.4035], ["Ge", 0.8884, 0.1298, 0.4114], ["Si", 0.6145, 0.8825, 0.4108], ["Ge", 0.8832, 0.6215, 0.4083], ["Si", 0.0042, 0.2497, 0.3623], ["Ge", 0.2503, 0.0024, 0.3648], ["Si", 0.0053, 0.7517, 0.3645], ["Ge", 0.2482, 0.5021, 0.3648], ["Si", 0.5076, 0.2523, 0.3633], ["Ge", 0.7496, 0.0043, 0.3663], ["Si", 0.5041, 0.7558, 0.3622], ["Ge", 0.7554, 0.5068, 0.36], ["Si", 0.1223, 0.125, 0.3172], ["Ge", 0.3778, 0.375, 0.3172], ["Si", 0.1223, 0.625, 0.3172], ["Ge", 0.3778, 0.875, 0.3172], ["Si", 0.6223, 0.125, 0.3172], ["Ge", 0.8778, 0.375, 0.3172], ["Si", 0.6223, 0.625, 0.3172], ["Ge", 0.8778, 0.875, 0.3172], ["Si", 0.0027, 0.0, 0.2719], ["Ge", 0.2472, 0.25, 0.2719], ["Si", 0.0027, 0.5, 0.2719], ["Ge", 0.2472, 0.75, 0.2719], ["Si", 0.5027, 0.0, 0.2719], ["Ge", 0.7472, 0.25, 0.2719], ["Si", 0.5027, 0.5, 0.2719], ["Ge", 0.7472, 0.75, 0.2719], ["Si", 0.1223, 0.375, 0.2266], ["Ge", 0.3778, 0.125, 0.2266], ["Si", 0.1223, 0.875, 0.2266], ["Ge", 0.3778, 0.625, 0.2266], ["Si", 0.6223, 0.375, 0.2266], ["Ge", 0.8778, 0.125, 0.2266], ["Si", 0.6223, 0.875, 0.2266], ["Ge", 0.8778, 0.625, 0.2266], ["Si", 0.0027, 0.25, 0.1813], ["Ge", 0.2472, 0.0, 0.1813], ["Si", 0.0027, 0.75, 0.1813], ["Ge", 0.2472, 0.5, 0.1813], ["Si", 0.5027, 0.25, 0.1813], ["Ge", 0.7472, 0.0, 0.1813], ["Si", 0.5027, 0.75, 0.1813], ["Ge", 0.7472, 0.5, 0.1813], ["Si", 0.1223, 0.125, 0.136], ["Ge", 0.3778, 0.375, 0.136], ["Si", 0.1223, 0.625, 0.136], ["Ge", 0.3778, 0.875, 0.136], ["Si", 0.6223, 0.125, 0.136], ["Ge", 0.8778, 0.375, 0.136], ["Si", 0.6223, 0.625, 0.136], ["Ge", 0.8778, 0.875, 0.136], ["Si", 0.0004, 0.0018, 0.0878], ["Ge", 0.2469, 0.2471, 0.0904], ["Si", 0.0027, 0.501, 0.0938], ["Ge", 0.2449, 0.7518, 0.0906], ["Si", 0.4984, 0.0064, 0.0916], ["Ge", 0.7473, 0.251, 0.0893], ["Si", 0.5025, 0.5045, 0.0897], ["Ge", 0.7403, 0.7567, 0.0899], ["Si", 0.1181, 0.3748, 0.0493], ["Ge", 0.3785, 0.1287, 0.0442], ["Si", 0.1216, 0.8735, 0.043], ["Ge", 0.3826, 0.6361, 0.045], ["Si", 0.6222, 0.3809, 0.0444], ["Ge", 0.8779, 0.1312, 0.0411], ["Si", 0.6158, 0.8897, 0.045], ["Ge", 0.8748, 0.6228, 0.0514], ["Si", 0.9854, 0.2817, 0.0007], ["Ge", 0.2704, 0.9823, 0.9981], ["Si", 0.0114, 0.7196, 0.0067], ["Ge", 0.2341, 0.5127, 0.006], ["Si", 0.5049, 0.2541, 0.0009], ["Ge", 0.7144, 0.0384, 0.9965], ["Si", 0.4827, 0.7835, 0.0002], ["Ge", 0.7764, 0.4873, 0.0006], ["O", 0.9558, 0.1397, 0.6571], ["Al", 0.6412, 0.0902, 0.9024], ["O", 0.6241, 0.1608, 0.5876], ["O", 0.5604, 0.4578, 0.7896], ["O", 0.6961, 0.2271, 0.498], ["O", 0.212, 0.3026, 0.6822], ["Al", 0.5584, 0.2916, 0.7775], ["O", 0.2099, 0.685, 0.5849], ["Al", 0.6604, 0.4132, 0.6869], ["O", 0.5156, 0.8465, 0.7298], ["O", 0.5817, 0.9267, 0.5905], ["Al", 0.6198, 0.6262, 0.9248], ["Al", 0.8589, 0.7216, 0.7709], ["Al", 0.8656, 0.6708, 0.9171], ["O", 0.3295, 0.346, 0.8802], ["Al", 0.8915, 0.059, 0.8879], ["Al", 0.93, 0.4974, 0.7245], ["Al", 0.1067, 0.6665, 0.7459], ["Al", 0.864, 0.2767, 0.6608], ["Al", 0.2923, 0.1905, 0.6281], ["O", 0.5001, 0.322, 0.5589], ["O", 0.7291, 0.6331, 0.7891], ["Al", 0.9071, 0.7653, 0.607], ["O", 0.5522, 0.3273, 0.7202], ["O", 0.2467, 0.7124, 0.5073], ["O", 0.7771, 0.7783, 0.5734], ["O", 0.8525, 0.0155, 0.7343], ["Al", 0.0294, 0.7792, 0.8307], ["O", 0.1601, 0.7304, 0.7963], ["Al", 0.3049, 0.147, 0.7868], ["Al", 0.9628, 0.5082, 0.8506], ["O", 0.7817, 0.5224, 0.6948], ["Al", 0.3959, 0.4303, 0.9241], ["Al", 0.7986, 0.2799, 0.8443], ["O", 0.9518, 0.3622, 0.6193], ["O", 0.4253, 0.3369, 0.9693], ["O", 0.3203, 0.5091, 0.8076], ["Al", 0.3732, 0.7709, 0.7173], ["O", 0.5485, 0.6075, 0.7214], ["O", 0.3575, 0.8313, 0.8501], ["O", 0.7932, 0.8131, 0.4886], ["O", 0.0034, 0.8163, 0.565], ["O", 0.862, 0.4266, 0.7693], ["O", 0.1982, 0.094, 0.6591], ["O", 0.8229, 0.9529, 0.8563], ["O", 0.0379, 0.1472, 0.8768], ["Al", 0.2263, 0.6894, 0.648], ["O", 0.1957, 0.2671, 0.5913], ["Al", 0.5626, 0.3079, 0.6162], ["O", 0.1568, 0.0247, 0.7879], ["O", 0.1378, 0.8844, 0.8636], ["Al", 0.5828, 0.1973, 0.5338], ["O", 0.2577, 0.5033, 0.9465], ["O", 0.78, 0.176, 0.8867], ["O", 0.1288, 0.0158, 0.564], ["O", 0.1023, 0.5058, 0.7426], ["Al", 0.9013, 0.9851, 0.6787], ["O", 0.3932, 0.9885, 0.7916], ["O", 0.9835, 0.0005, 0.9325], ["O", 0.7549, 0.7714, 0.728], ["O", 0.506, 0.0532, 0.5126], ["O", 0.9597, 0.982, 0.5017], ["O", 0.7855, 0.2397, 0.7159], ["Al", 0.1659, 0.5797, 0.5362], ["O", 0.0508, 0.9493, 0.7048], ["O", 0.3336, 0.8653, 0.564], ["O", 0.9134, 0.6257, 0.6325], ["O", 0.6548, 0.7023, 0.6451], ["Al", 0.0088, 0.0007, 0.758], ["O", 0.1487, 0.5421, 0.6551], ["Al", 0.4518, 0.0018, 0.7347], ["Al", 0.3857, 0.3914, 0.5272], ["O", 0.9523, 0.7742, 0.8829], ["Al", 0.5274, 0.6151, 0.6629], ["Al", 0.1016, 0.1119, 0.9288], ["O", 0.511, 0.5258, 0.9104], ["O", 0.2265, 0.0309, 0.9456], ["O", 0.0728, 0.486, 0.5699], ["O", 0.1002, 0.6076, 0.9883], ["O", 0.0318, 0.1682, 0.7419], ["O", 0.6053, 0.1579, 0.9833], ["Al", 0.1971, 0.4514, 0.7013], ["Al", 0.2457, 0.962, 0.8289], ["O", 0.2812, 0.2667, 0.51], ["O", 0.5066, 0.6894, 0.5697], ["O", 0.4608, 0.4215, 0.479], ["O", 0.3897, 0.6891, 0.7712], ["Al", 0.0657, 0.2422, 0.8317], ["O", 0.9354, 0.7632, 0.9629], ["O", 0.7113, 0.314, 0.6435], ["O", 0.348, 0.1045, 0.5796], ["Al", 0.4409, 0.5322, 0.7607], ["O", 0.3812, 0.8866, 0.4723], ["Al", 0.0153, 0.5113, 0.6235], ["Al", 0.3962, 0.2948, 0.7026], ["Al", 0.1412, 0.6042, 0.9249], ["O", 0.9519, 0.6608, 0.7268], ["O", 0.3263, 0.9259, 0.7067], ["O", 0.8759, 0.839, 0.6553], ["Al", 0.1687, 0.8581, 0.5784], ["O", 0.5824, 0.9616, 0.8721], ["Al", 0.9789, 0.066, 0.5518], ["Al", 0.0898, 0.1932, 0.6881], ["O", 0.9562, 0.8538, 0.7866], ["O", 0.2324, 0.6438, 0.8748], ["O", 0.1453, 0.1072, 0.4745], ["O", 0.1627, 0.7714, 0.9372], ["O", 0.0701, 0.2309, 0.9629], ["Al", 0.1908, 0.9463, 0.6793], ["O", 0.9208, 0.23, 0.8106], ["O", 0.0732, 0.5517, 0.4894], ["O", 0.3794, 0.8715, 0.9797], ["Al", 0.2093, 0.1538, 0.5481], ["O", 0.9918, 0.5629, 0.9061], ["Al", 0.3571, 0.6992, 0.5549], ["Al", 0.4415, 0.9801, 0.5653], ["Al", 0.4065, 0.208, 0.8648], ["Al", 0.9075, 0.2724, 0.7522], ["O", 0.4308, 0.2508, 0.647], ["Al", 0.863, 0.8673, 0.5339], ["O", 0.7588, 0.5695, 0.9496], ["O", 0.2996, 0.0935, 0.8548], ["O", 0.0226, 0.2124, 0.5418], ["O", 0.6934, 0.2894, 0.8045], ["O", 0.3493, 0.4469, 0.7212], ["O", 0.5589, 0.724, 0.9625], ["O", 0.0843, 0.4029, 0.8477], ["O", 0.1726, 0.8433, 0.6365], ["Al", 0.0275, 0.8529, 0.9232], ["Al", 0.244, 0.3957, 0.8335], ["O", 0.8163, 0.4397, 0.852], ["Al", 0.0536, 0.3286, 0.5772], ["O", 0.7414, 0.0387, 0.6605], ["O", 0.8842, 0.3909, 0.4743], ["O", 0.8847, 0.3768, 0.9835], ["O", 0.212, 0.7188, 0.7083], ["O", 0.5849, 0.0874, 0.7422], ["Al", 0.6176, 0.7385, 0.7554], ["Al", 0.4901, 0.9102, 0.8284], ["O", 0.6222, 0.615, 0.4699], ["Al", 0.7244, 0.4744, 0.7992], ["O", 0.7201, 0.7194, 0.8919], ["O", 0.8376, 0.009, 0.5704], ["O", 0.3873, 0.6918, 0.6615], ["O", 0.203, 0.2639, 0.8038], ["Al", 0.7215, 0.0918, 0.7165], ["Al", 0.7029, 0.0321, 0.6052], ["Al", 0.704, 0.854, 0.8584], ["O", 0.36, 0.1588, 0.7323], ["O", 0.5492, 0.4637, 0.6461], ["O", 0.5279, 0.1923, 0.8974], ["O", 0.9569, 0.6358, 0.8159], ["Al", 0.6259, 0.7662, 0.5921], ["O", 0.9708, 0.3547, 0.6994], ["O", 0.7291, 0.0033, 0.941], ["Al", 0.2512, 0.7962, 0.8911], ["Al", 0.2927, 0.6637, 0.8175], ["Al", 0.7976, 0.692, 0.679], ["O", 0.6107, 0.8204, 0.8102], ["O", 0.3164, 0.5225, 0.5436], ["O", 0.4367, 0.2344, 0.8082]]}, "structure_after_r2scan_melt": {"lattice_angstrom": [[11.106, 0.0, 0.0], [0.0, 11.106, 0.0], [0.0, 0.0, 30.635]], "sites_fractional": [["Si", 0.0103, 0.0413, 0.4589], ["Ge", 0.2244, 0.2427, 0.4467], ["Si", 0.993, 0.4961, 0.4557], ["Ge", 0.2803, 0.7778, 0.4571], ["Si", 0.4478, 0.0145, 0.4779], ["Ge", 0.7727, 0.2987, 0.45], ["Si", 0.524, 0.5224, 0.4451], ["Ge", 0.7171, 0.7492, 0.4498], ["Si", 0.111, 0.3839, 0.4046], ["Ge", 0.3837, 0.1261, 0.4131], ["Si", 0.1158, 0.8823, 0.4158], ["Ge", 0.3743, 0.6303, 0.4072], ["Si", 0.6241, 0.3872, 0.4022], ["Ge", 0.8719, 0.1292, 0.4096], ["Si", 0.5987, 0.8919, 0.4078], ["Ge", 0.8802, 0.6355, 0.4116], ["Si", 0.9989, 0.2518, 0.3614], ["Ge", 0.2506, 0.9992, 0.3667], ["Si", 0.0072, 0.7557, 0.3649], ["Ge", 0.2454, 0.5035, 0.3625], ["Si", 0.5036, 0.2459, 0.3631], ["Ge", 0.7422, 0.9947, 0.3645], ["Si", 0.5075, 0.7523, 0.3609], ["Ge", 0.7583, 0.5097, 0.3619], ["Si", 0.1223, 0.125, 0.3172], ["Ge", 0.3778, 0.375, 0.3172], ["Si", 0.1223, 0.625, 0.3172], ["Ge", 0.3778, 0.875, 0.3172], ["Si", 0.6223, 0.125, 0.3172], ["Ge", 0.8778, 0.375, 0.3172], ["Si", 0.6223, 0.625, 0.3172], ["Ge", 0.8778, 0.875, 0.3172], ["Si", 0.0027, 0.0, 0.2719], ["Ge", 0.2472, 0.25, 0.2719], ["Si", 0.0027, 0.5, 0.2719], ["Ge", 0.2472, 0.75, 0.2719], ["Si", 0.5027, 0.0, 0.2719], ["Ge", 0.7472, 0.25, 0.2719], ["Si", 0.5027, 0.5, 0.2719], ["Ge", 0.7472, 0.75, 0.2719], ["Si", 0.1223, 0.375, 0.2266], ["Ge", 0.3778, 0.125, 0.2266], ["Si", 0.1223, 0.875, 0.2266], ["Ge", 0.3778, 0.625, 0.2266], ["Si", 0.6223, 0.375, 0.2266], ["Ge", 0.8778, 0.125, 0.2266], ["Si", 0.6223, 0.875, 0.2266], ["Ge", 0.8778, 0.625, 0.2266], ["Si", 0.0027, 0.25, 0.1813], ["Ge", 0.2472, 0.0, 0.1813], ["Si", 0.0027, 0.75, 0.1813], ["Ge", 0.2472, 0.5, 0.1813], ["Si", 0.5027, 0.25, 0.1813], ["Ge", 0.7472, 0.0, 0.1813], ["Si", 0.5027, 0.75, 0.1813], ["Ge", 0.7472, 0.5, 0.1813], ["Si", 0.1223, 0.125, 0.136], ["Ge", 0.3778, 0.375, 0.136], ["Si", 0.1223, 0.625, 0.136], ["Ge", 0.3778, 0.875, 0.136], ["Si", 0.6223, 0.125, 0.136], ["Ge", 0.8778, 0.375, 0.136], ["Si", 0.6223, 0.625, 0.136], ["Ge", 0.8778, 0.875, 0.136], ["Si", 0.0007, 0.9993, 0.091], ["Ge", 0.2402, 0.2538, 0.0888], ["Si", 0.0, 0.5036, 0.0882], ["Ge", 0.257, 0.7432, 0.0904], ["Si", 0.4946, 0.0066, 0.0917], ["Ge", 0.75, 0.2476, 0.0912], ["Si", 0.507, 0.4973, 0.0902], ["Ge", 0.7443, 0.7555, 0.0889], ["Si", 0.1154, 0.3791, 0.0407], ["Ge", 0.373, 0.1302, 0.043], ["Si", 0.1309, 0.874, 0.0482], ["Ge", 0.3927, 0.623, 0.0419], ["Si", 0.6309, 0.3758, 0.0453], ["Ge", 0.8793, 0.1283, 0.0436], ["Si", 0.6085, 0.8794, 0.0482], ["Ge", 0.8806, 0.6367, 0.0401], ["Si", 0.9714, 0.2746, 0.9978], ["Ge", 0.2748, 0.9706, 0.9989], ["Si", 0.0425, 0.7397, 0.0004], ["Ge", 0.243, 0.5224, 0.9971], ["Si", 0.5164, 0.2453, 0.0034], ["Ge", 0.7158, 0.0185, 0.0047], ["Si", 0.4901, 0.7677, 0.9981], ["Ge", 0.7673, 0.4902, 0.994], ["O", 0.2204, 0.2496, 0.712], ["Al", 0.5364, 0.1185, 0.9203], ["O", 0.9455, 0.7385, 0.6516], ["O", 0.7535, 0.5324, 0.6626], ["O", 0.9669, 0.9275, 0.5937], ["O", 0.1393, 0.3017, 0.6392], ["Al", 0.065, 0.7936, 0.6903], ["O", 0.3573, 0.6632, 0.6012], ["Al", 0.7648, 0.7907, 0.8459], ["O", 0.4883, 0.8101, 0.6534], ["O", 0.7269, 0.3725, 0.585], ["Al", 0.5031, 0.8703, 0.8677], ["Al", 0.0131, 0.3396, 0.6069], ["Al", 0.6487, 0.6609, 0.9145], ["O", 0.9985, 0.5564, 0.7932], ["Al", 0.8855, 0.3071, 0.6989], ["Al", 0.7677, 0.2507, 0.8693], ["Al", 0.0685, 0.266, 0.7569], ["Al", 0.291, 0.0401, 0.5615], ["Al", 0.2345, 0.164, 0.6535], ["O", 0.8597, 0.0096, 0.6654], ["O", 0.6221, 0.7758, 0.8716], ["Al", 0.6071, 0.9432, 0.5499], ["O", 0.971, 0.1766, 0.7211], ["O", 0.2535, 0.3085, 0.4968], ["O", 0.072, 0.5514, 0.4956], ["O", 0.6353, 0.644, 0.7187], ["Al", 0.8932, 0.0456, 0.8562], ["O", 0.2805, 0.7867, 0.7861], ["Al", 0.1457, 0.0353, 0.8269], ["Al", 0.0248, 0.4206, 0.8213], ["O", 0.7732, 0.9979, 0.754], ["Al", 0.1909, 0.4703, 0.8936], ["Al", 0.7841, 0.3289, 0.7907], ["O", 0.136, 0.0219, 0.5621], ["O", 0.3972, 0.1863, 0.9043], ["O", 0.3417, 0.4156, 0.6501], ["Al", 0.2006, 0.3899, 0.6838], ["O", 0.8844, 0.6316, 0.7273], ["O", 0.7417, 0.6265, 0.8166], ["O", 0.756, 0.7813, 0.5045], ["O", 0.7587, 0.1422, 0.5838], ["O", 0.0055, 0.9169, 0.7231], ["O", 0.1809, 0.8094, 0.649], ["O", 0.464, 0.9801, 0.9053], ["O", 0.2026, 0.3175, 0.916], ["Al", 0.3828, 0.7651, 0.5546], ["O", 0.3543, 0.0411, 0.7521], ["Al", 0.7874, 0.6777, 0.6842], ["O", 0.1417, 0.104, 0.8794], ["O", 0.1302, 0.0492, 0.6595], ["Al", 0.1272, 0.8731, 0.5923], ["O", 0.0493, 0.4079, 0.8753], ["O", 0.9455, 0.312, 0.7922], ["O", 0.2765, 0.7074, 0.5141], ["O", 0.5505, 0.3863, 0.7103], ["Al", 0.9125, 0.9296, 0.7716], ["O", 0.3628, 0.5563, 0.7926], ["O", 0.9913, 0.0121, 0.8114], ["O", 0.5417, 0.5054, 0.6271], ["O", 0.579, 0.0101, 0.5007], ["O", 0.9405, 0.0291, 0.5049], ["O", 0.3675, 0.6884, 0.7029], ["Al", 0.8073, 0.2628, 0.5517], ["O", 0.1592, 0.1459, 0.7841], ["O", 0.5418, 0.7905, 0.5499], ["O", 0.9663, 0.2357, 0.5623], ["O", 0.8064, 0.6495, 0.5877], ["Al", 0.538, 0.2938, 0.7587], ["O", 0.6331, 0.5577, 0.5519], ["Al", 0.2903, 0.1782, 0.7562], ["Al", 0.8448, 0.8828, 0.6277], ["O", 0.1345, 0.8654, 0.8644], ["Al", 0.6772, 0.4875, 0.7134], ["Al", 0.0923, 0.9301, 0.9146], ["O", 0.5554, 0.7194, 0.9555], ["O", 0.0226, 0.2059, 0.9557], ["O", 0.8895, 0.3131, 0.6412], ["O", 0.1346, 0.6376, 0.9815], ["O", 0.0268, 0.3971, 0.7145], ["O", 0.5867, 0.1243, 0.9788], ["Al", 0.7355, 0.241, 0.629], ["Al", 0.3572, 0.3348, 0.9214], ["O", 0.3592, 0.0798, 0.5136], ["O", 0.4603, 0.3758, 0.5653], ["O", 0.4835, 0.4435, 0.49], ["O", 0.1168, 0.6958, 0.7302], ["Al", 0.3098, 0.4092, 0.805], ["O", 0.7547, 0.9273, 0.961], ["O", 0.7079, 0.3046, 0.5074], ["O", 0.3219, 0.1478, 0.6028], ["Al", 0.3954, 0.5893, 0.8546], ["O", 0.3987, 0.873, 0.4769], ["Al", 0.1623, 0.6062, 0.5376], ["Al", 0.4965, 0.3794, 0.6568], ["Al", 0.2382, 0.7617, 0.8441], ["O", 0.8788, 0.7957, 0.7997], ["O", 0.2997, 0.8823, 0.5798], ["O", 0.7497, 0.2132, 0.6865], ["Al", 0.3555, 0.3951, 0.5225], ["O", 0.6571, 0.187, 0.8979], ["Al", 0.0015, 0.0495, 0.6892], ["Al", 0.4709, 0.1282, 0.6242], ["O", 0.7174, 0.8844, 0.5889], ["O", 0.0113, 0.8259, 0.9568], ["O", 0.1268, 0.126, 0.4655], ["O", 0.9404, 0.9646, 0.9017], ["O", 0.4579, 0.3252, 0.9652], ["Al", 0.0499, 0.547, 0.7361], ["O", 0.9151, 0.1922, 0.8764], ["O", 0.8961, 0.3923, 0.4721], ["O", 0.2259, 0.9886, 0.9405], ["Al", 0.4816, 0.0353, 0.7166], ["O", 0.2205, 0.6094, 0.8628], ["Al", 0.3878, 0.5027, 0.5994], ["Al", 0.69, 0.7091, 0.5479], ["Al", 0.3103, 0.0531, 0.8916], ["Al", 0.0648, 0.2431, 0.9023], ["O", 0.6067, 0.0128, 0.6773], ["Al", 0.3346, 0.7533, 0.6492], ["O", 0.717, 0.5389, 0.9426], ["O", 0.3035, 0.997, 0.8355], ["O", 0.2727, 0.4984, 0.5548], ["O", 0.3459, 0.4244, 0.8634], ["O", 0.5317, 0.954, 0.8174], ["O", 0.8178, 0.7376, 0.8978], ["O", 0.6198, 0.3984, 0.791], ["O", 0.5666, 0.2517, 0.6332], ["Al", 0.865, 0.8537, 0.9319], ["Al", 0.2754, 0.6489, 0.7482], ["O", 0.3754, 0.8539, 0.986], ["Al", 0.5985, 0.4082, 0.5362], ["O", 0.4947, 0.8782, 0.7397], ["O", 0.016, 0.4961, 0.5975], ["O", 0.8713, 0.3701, 0.9804], ["O", 0.7307, 0.8124, 0.6639], ["O", 0.7793, 0.3983, 0.8474], ["Al", 0.8694, 0.6467, 0.7842], ["Al", 0.6063, 0.9007, 0.6351], ["O", 0.6228, 0.6176, 0.4626], ["Al", 0.6582, 0.5001, 0.8353], ["O", 0.5513, 0.5554, 0.8723], ["O", 0.0828, 0.7153, 0.5726], ["O", 0.526, 0.0034, 0.5963], ["O", 0.3922, 0.7542, 0.8609], ["Al", 0.7412, 0.0632, 0.7017], ["Al", 0.6993, 0.5252, 0.6062], ["Al", 0.3903, 0.9209, 0.7872], ["O", 0.577, 0.1367, 0.754], ["O", 0.3875, 0.2907, 0.7779], ["O", 0.2933, 0.498, 0.9411], ["O", 0.1606, 0.3744, 0.7945], ["Al", 0.9623, 0.641, 0.601], ["O", 0.2126, 0.5067, 0.7236], ["O", 0.7634, 0.959, 0.8392], ["Al", 0.6652, 0.0416, 0.7982], ["Al", 0.5165, 0.752, 0.7075], ["Al", 0.9845, 0.0631, 0.558], ["O", 0.7899, 0.3945, 0.7368], ["O", 0.3949, 0.1192, 0.676], ["O", 0.7409, 0.1841, 0.8137]]}, "structure_after_r2scan": {"lattice_angstrom": [[11.106, 0.0, 0.0], [0.0, 11.106, 0.0], [0.0, 0.0, 30.635]], "sites_fractional": [["Si", 0.0072, 0.0339, 0.4588], ["Ge", 0.2221, 0.2359, 0.4465], ["Si", 0.9908, 0.4885, 0.4552], ["Ge", 0.2786, 0.7706, 0.457], ["Si", 0.4502, 0.0063, 0.4793], ["Ge", 0.7692, 0.2966, 0.4508], ["Si", 0.5229, 0.5177, 0.4459], ["Ge", 0.719, 0.743, 0.4495], ["Si", 0.1107, 0.3778, 0.4051], ["Ge", 0.3865, 0.121, 0.4148], ["Si", 0.1156, 0.8799, 0.4162], ["Ge", 0.3757, 0.628, 0.407], ["Si", 0.6252, 0.3834, 0.402], ["Ge", 0.87, 0.1275, 0.4098], ["Si", 0.6004, 0.8888, 0.4097], ["Ge", 0.8811, 0.6328, 0.4118], ["Si", 0.996, 0.2479, 0.3616], ["Ge", 0.2499, 0.9992, 0.3668], ["Si", 0.006, 0.7526, 0.365], ["Ge", 0.2446, 0.5, 0.3626], ["Si", 0.5021, 0.2448, 0.3638], ["Ge", 0.7406, 0.9955, 0.3639], ["Si", 0.506, 0.7527, 0.362], ["Ge", 0.757, 0.5096, 0.3614], ["Si", 0.1223, 0.125, 0.3172], ["Ge", 0.3778, 0.375, 0.3172], ["Si", 0.1223, 0.625, 0.3172], ["Ge", 0.3778, 0.875, 0.3172], ["Si", 0.6223, 0.125, 0.3172], ["Ge", 0.8778, 0.375, 0.3172], ["Si", 0.6223, 0.625, 0.3172], ["Ge", 0.8778, 0.875, 0.3172], ["Si", 0.0027, 0.0, 0.2719], ["Ge", 0.2472, 0.25, 0.2719], ["Si", 0.0027, 0.5, 0.2719], ["Ge", 0.2472, 0.75, 0.2719], ["Si", 0.5027, 0.0, 0.2719], ["Ge", 0.7472, 0.25, 0.2719], ["Si", 0.5027, 0.5, 0.2719], ["Ge", 0.7472, 0.75, 0.2719], ["Si", 0.1223, 0.375, 0.2266], ["Ge", 0.3778, 0.125, 0.2266], ["Si", 0.1223, 0.875, 0.2266], ["Ge", 0.3778, 0.625, 0.2266], ["Si", 0.6223, 0.375, 0.2266], ["Ge", 0.8778, 0.125, 0.2266], ["Si", 0.6223, 0.875, 0.2266], ["Ge", 0.8778, 0.625, 0.2266], ["Si", 0.0027, 0.25, 0.1813], ["Ge", 0.2472, 0.0, 0.1813], ["Si", 0.0027, 0.75, 0.1813], ["Ge", 0.2472, 0.5, 0.1813], ["Si", 0.5027, 0.25, 0.1813], ["Ge", 0.7472, 0.0, 0.1813], ["Si", 0.5027, 0.75, 0.1813], ["Ge", 0.7472, 0.5, 0.1813], ["Si", 0.1223, 0.125, 0.136], ["Ge", 0.3778, 0.375, 0.136], ["Si", 0.1223, 0.625, 0.136], ["Ge", 0.3778, 0.875, 0.136], ["Si", 0.6223, 0.125, 0.136], ["Ge", 0.8778, 0.375, 0.136], ["Si", 0.6223, 0.625, 0.136], ["Ge", 0.8778, 0.875, 0.136], ["Si", 0.9999, 0.0015, 0.0892], ["Ge", 0.2402, 0.2525, 0.0883], ["Si", 0.0016, 0.5022, 0.0882], ["Ge", 0.2558, 0.7429, 0.091], ["Si", 0.4949, 0.0038, 0.0917], ["Ge", 0.7491, 0.2484, 0.0913], ["Si", 0.5055, 0.4966, 0.0895], ["Ge", 0.7474, 0.7502, 0.0891], ["Si", 0.1155, 0.3747, 0.04], ["Ge", 0.3714, 0.1264, 0.0434], ["Si", 0.1273, 0.8705, 0.0484], ["Ge", 0.3881, 0.6214, 0.0425], ["Si", 0.6291, 0.3723, 0.0446], ["Ge", 0.8736, 0.1283, 0.0426], ["Si", 0.6078, 0.8731, 0.0484], ["Ge", 0.8757, 0.6268, 0.0403], ["Si", 0.9692, 0.2713, 0.9959], ["Ge", 0.2695, 0.9653, 0.999], ["Si", 0.0369, 0.729, 0.0033], ["Ge", 0.2412, 0.5169, 0.9968], ["Si", 0.5128, 0.2398, 0.0025], ["Ge", 0.7114, 0.0137, 0.0043], ["Si", 0.4883, 0.7665, 0.9978], ["Ge", 0.7613, 0.4826, 0.9937], ["O", 0.2181, 0.2423, 0.7093], ["Al", 0.5318, 0.1071, 0.9196], ["O", 0.9427, 0.7261, 0.6517], ["O", 0.7516, 0.5197, 0.6624], ["O", 0.9652, 0.9173, 0.5946], ["O", 0.1366, 0.294, 0.6363], ["Al", 0.065, 0.781, 0.6899], ["O", 0.3589, 0.6564, 0.6009], ["Al", 0.7652, 0.7803, 0.8465], ["O", 0.485, 0.7981, 0.6549], ["O", 0.7185, 0.3631, 0.5852], ["Al", 0.5007, 0.8596, 0.8674], ["Al", 0.0057, 0.3312, 0.6061], ["Al", 0.6463, 0.6533, 0.9144], ["O", 0.9951, 0.5433, 0.7925], ["Al", 0.8803, 0.2971, 0.698], ["Al", 0.7649, 0.2376, 0.869], ["Al", 0.0655, 0.2594, 0.7552], ["Al", 0.2876, 0.0349, 0.5611], ["Al", 0.2279, 0.1571, 0.6528], ["O", 0.8563, 0.9995, 0.666], ["O", 0.6225, 0.768, 0.8717], ["Al", 0.6077, 0.9405, 0.5529], ["O", 0.9671, 0.1692, 0.7198], ["O", 0.2501, 0.3066, 0.4961], ["O", 0.0674, 0.5481, 0.4946], ["O", 0.6349, 0.634, 0.7199], ["Al", 0.8969, 0.0305, 0.8578], ["O", 0.2802, 0.773, 0.7874], ["Al", 0.1456, 0.04, 0.8241], ["Al", 0.0237, 0.4099, 0.8215], ["O", 0.7731, 0.9866, 0.7546], ["Al", 0.1905, 0.4623, 0.8954], ["Al", 0.7829, 0.3185, 0.7911], ["O", 0.1336, 0.0118, 0.5614], ["O", 0.3908, 0.1747, 0.9045], ["O", 0.337, 0.41, 0.6493], ["Al", 0.1971, 0.3845, 0.6818], ["O", 0.8857, 0.6226, 0.7272], ["O", 0.7431, 0.6151, 0.8179], ["O", 0.757, 0.7714, 0.5049], ["O", 0.7456, 0.1316, 0.5855], ["O", 0.0046, 0.9041, 0.7226], ["O", 0.1805, 0.7991, 0.6491], ["O", 0.4581, 0.9696, 0.905], ["O", 0.1979, 0.3107, 0.9209], ["Al", 0.3812, 0.7593, 0.5538], ["O", 0.3501, 0.0256, 0.7528], ["Al", 0.7903, 0.6669, 0.6835], ["O", 0.1484, 0.1117, 0.8754], ["O", 0.1238, 0.0428, 0.6576], ["Al", 0.1272, 0.8635, 0.5924], ["O", 0.0479, 0.3986, 0.8766], ["O", 0.9435, 0.2988, 0.7927], ["O", 0.2746, 0.6984, 0.5131], ["O", 0.5463, 0.3769, 0.7112], ["Al", 0.913, 0.9179, 0.7715], ["O", 0.3596, 0.5454, 0.7937], ["O", 0.9935, 0.9969, 0.8127], ["O", 0.5386, 0.499, 0.629], ["O", 0.5829, 0.0052, 0.5025], ["O", 0.9361, 0.0175, 0.5047], ["O", 0.3639, 0.6759, 0.7033], ["Al", 0.7972, 0.2468, 0.5522], ["O", 0.1548, 0.1396, 0.78], ["O", 0.5404, 0.7842, 0.551], ["O", 0.9574, 0.2213, 0.5627], ["O", 0.7967, 0.6424, 0.5883], ["Al", 0.5377, 0.282, 0.7592], ["O", 0.6262, 0.549, 0.5517], ["Al", 0.2896, 0.1664, 0.7525], ["Al", 0.8427, 0.8744, 0.6282], ["O", 0.1354, 0.8348, 0.8713], ["Al", 0.672, 0.4787, 0.7131], ["Al", 0.0896, 0.8987, 0.9186], ["O", 0.5553, 0.7176, 0.9554], ["O", 0.017, 0.1955, 0.9554], ["O", 0.8815, 0.3006, 0.6404], ["O", 0.1293, 0.6309, 0.9832], ["O", 0.0203, 0.3884, 0.7124], ["O", 0.5829, 0.1187, 0.9781], ["Al", 0.7255, 0.2326, 0.6301], ["Al", 0.354, 0.3247, 0.9207], ["O", 0.365, 0.073, 0.5152], ["O", 0.4557, 0.3706, 0.5648], ["O", 0.4814, 0.4375, 0.4897], ["O", 0.1149, 0.6856, 0.7306], ["Al", 0.3091, 0.3968, 0.805], ["O", 0.7479, 0.9294, 0.9582], ["O", 0.7008, 0.2922, 0.5076], ["O", 0.3184, 0.1385, 0.6033], ["Al", 0.3952, 0.5756, 0.8545], ["O", 0.3941, 0.8669, 0.4791], ["Al", 0.1589, 0.5995, 0.537], ["Al", 0.4901, 0.3707, 0.6578], ["Al", 0.2378, 0.7477, 0.8449], ["O", 0.8766, 0.7853, 0.8], ["O", 0.2961, 0.8761, 0.5782], ["O", 0.7429, 0.2027, 0.6882], ["Al", 0.3501, 0.3914, 0.5222], ["O", 0.6495, 0.1784, 0.8968], ["Al", 0.9978, 0.0398, 0.6888], ["Al", 0.4642, 0.1165, 0.6269], ["O", 0.7154, 0.8829, 0.5912], ["O", 0.0009, 0.8118, 0.9595], ["O", 0.119, 0.1241, 0.4666], ["O", 0.9465, 0.9529, 0.9034], ["O", 0.4554, 0.3216, 0.9647], ["Al", 0.0454, 0.5383, 0.7348], ["O", 0.9117, 0.1809, 0.8763], ["O", 0.8871, 0.3936, 0.4727], ["O", 0.216, 0.9783, 0.941], ["Al", 0.4805, 0.0197, 0.7177], ["O", 0.2214, 0.5946, 0.8627], ["Al", 0.3858, 0.4951, 0.5995], ["Al", 0.6831, 0.6965, 0.5463], ["Al", 0.3025, 0.0439, 0.8919], ["Al", 0.0636, 0.2347, 0.9022], ["O", 0.6035, 0.0018, 0.6787], ["Al", 0.3341, 0.7415, 0.6494], ["O", 0.7113, 0.5305, 0.9427], ["O", 0.2941, 0.9788, 0.8351], ["O", 0.2666, 0.491, 0.5559], ["O", 0.3443, 0.408, 0.8639], ["O", 0.5287, 0.9438, 0.8178], ["O", 0.8146, 0.7299, 0.9003], ["O", 0.6167, 0.3858, 0.7925], ["O", 0.5581, 0.2419, 0.6347], ["Al", 0.8584, 0.8489, 0.9329], ["Al", 0.2729, 0.6367, 0.749], ["O", 0.3765, 0.8534, 0.985], ["Al", 0.5951, 0.3992, 0.5363], ["O", 0.4914, 0.8645, 0.7405], ["O", 0.007, 0.4867, 0.5962], ["O", 0.8708, 0.3695, 0.9789], ["O", 0.7278, 0.8007, 0.6644], ["O", 0.7782, 0.3858, 0.8478], ["Al", 0.8682, 0.6356, 0.7841], ["Al", 0.604, 0.8884, 0.6367], ["O", 0.6191, 0.6157, 0.4636], ["Al", 0.6589, 0.4884, 0.8356], ["O", 0.5509, 0.546, 0.8717], ["O", 0.0811, 0.7085, 0.5717], ["O", 0.5207, 0.9926, 0.5985], ["O", 0.3925, 0.7418, 0.8613], ["Al", 0.7391, 0.0509, 0.7024], ["Al", 0.6924, 0.5151, 0.6066], ["Al", 0.3863, 0.9052, 0.7879], ["O", 0.573, 0.1236, 0.7536], ["O", 0.3852, 0.2784, 0.7766], ["O", 0.293, 0.497, 0.9413], ["O", 0.1582, 0.3655, 0.7941], ["Al", 0.9566, 0.6335, 0.5993], ["O", 0.2084, 0.4974, 0.7228], ["O", 0.7638, 0.9515, 0.8413], ["Al", 0.6646, 0.0322, 0.7994], ["Al", 0.5141, 0.7355, 0.7089], ["Al", 0.9823, 0.0518, 0.558], ["O", 0.7861, 0.385, 0.7371], ["O", 0.3896, 0.106, 0.6783], ["O", 0.7353, 0.1758, 0.8135]]}, "definitions": "The barrier for holes is the channel's valence edge less the insulator's, and that for electrons is the insulator's conduction edge less the channel's. By our own rule, the glass's valence edge passes over one filled level for every 20 anions, which in oxides usually puts it 0.2 to 0.7 eV under the highest, and with nitrogen can put it further. Its conduction edge passes over up to as many empty levels that are spread over fewer than ten atoms.", "run_times": ["r²SCAN and HSE06 on the channel's crystal in our DFT code (8 atoms): 40 s on 16 vCPUs (AMD EPYC).", "melt, quench and vibrations of the glass with PET-MAD, 6 runs (125 atoms): 1,840 to 2,189 s each on 4 vCPUs (Intel Xeon).", "r²SCAN relaxation of the glass in our DFT code, 6 runs (125 atoms): 111 to 282 s each on 16 vCPUs (AMD EPYC, Intel Xeon).", "levels of the glass in our DFT code, once with HSE06 and twice with dielectric-dependent PBE0, 6 runs (125 atoms): 141 to 354 s each on 16 vCPUs (AMD EPYC, Intel Xeon).", "melt and quench of the insulator on the channel with PET-MAD, 4 runs (249 atoms): 614 to 1,401 s each on 16 vCPUs (AMD EPYC, Intel Xeon).", "r²SCAN dynamics of the stack in our DFT code, 156 runs (249 atoms): 483 to 3,133 s each on 16 vCPUs (AMD EPYC, Intel Xeon).", "r²SCAN relaxation of the stack in our DFT code, 8 runs (249 atoms): 119 to 516 s each on 16 vCPUs (AMD EPYC, Intel Xeon)."]}